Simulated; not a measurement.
{"fragment": "Al(N(CH3)3)", "formula": "AlC3H9N", "face": "NiAl(100)", "about": "Part of a network of reactions for the thermal atomic layer deposition of NiAl on itself. The slab was cut from the crystal at rev-vdW-DF2's lattice (a = 2.881 Å), and is 8.6 Å thick, with its lowest 57% of atoms held and Al outermost. In rev-vdW-DF2 its surface energy is 26% above that of the lowest face that was tried, (110), at chemical potentials midway between those of the film's equilibria with its two neighbouring solids. In rev-vdW-DF2's tests of this slab with Cl, CO and an adatom, a finer k-mesh than the energies' moved an energy of adsorption by up to 0.02 eV (1.4%), a wider cell (where the site was the same) by 0.007 eV (0.4%), and more held layers by 0.03 eV (1.9%), where the percentages are of those energies' mean size.", "method": "Plane-wave PAW DFT. rev-vdW-DF2 made the structures and vibrations, from starts that learned potentials proposed, and r²SCAN+rVV10, optB88-vdW and RPBE are single points on those structures. optB88-vdW is close kin to rev-vdW-DF2, so their agreement shows little, and RPBE has no dispersion, so it binds large fragments too weakly. A star marks what is adsorbed. Each fragment is alone in its cell on a clean face, where a film that grows is crowded and rough. Energies are electronic, with no zero-point energy unless they say so. The slab is Al48Ni36, with its lowest 48 atoms held, in a cell of 1.00 nm² by 27.5 Å, with a dipole correction. Its k-mesh is 2×2 shifted for structures and 3×3 shifted for energies, which are extrapolated from a Gaussian smearing of 0.2 eV. Each energy had a search for lower electronic states. rev-vdW-DF2's also tested for a magnet, and the other methods have spin only where it found one. Free molecules and solids were relaxed in rev-vdW-DF2 too, in cells and meshes of their own, and each method has one cutoff for them and the slab. Atoms count as bonded within 1.22 times the sum of their covalent radii plus 0.1 Å, and hollows of different stacking aren't told apart. Wavenumbers are with the slab held still, so by the reduced mass the stretch of a bond to one of its atoms is too low, by up to about half where that atom is much the lighter.", "search": "The learned potential PET-MAD relaxed 112 starts, which were made by docking it at random sites. It then tried 96 changes to the lowest. Another learned potential relaxed 144 more starts. DFT relaxed 1 of the proposed structures.", "known_errors": ["Against 9 binding energies of H, O and small molecules on Ru, Rh and Ir, derived from measurements, the mean absolute error was 0.33 eV (29% of the mean size) in rev-vdW-DF2, 0.49 (43%) in r²SCAN+rVV10, 0.33 (29%) in optB88-vdW and 0.29 (25%) in RPBE. In rev-vdW-DF2, all of them were too strong. RPBE's error is mostly that of NH₃ and two alkanes, which it binds too weakly or not at all. In rev-vdW-DF2, 7 differences between them of over 0.2 eV (0.61 on average) were 25% off, and 100% had the right sign. So rev-vdW-DF2 missed our pass mark (0.2 eV and 25%, with differences under 50% off and 85% right in sign). Trends between faces are barely tested. No measured case had a halogen, a precursor or a large ligand, or was on Mo or a compound.", "In all 26 whole reactions that were checked against tabulated enthalpies (of metal halides, carbonyls and RuO₄), all four methods put the way from the gaseous precursor to the film too far uphill, by a mean 1.6 to 1.9 eV a molecule (47% to 57% of the mean size). Their spread doesn't show this error, and how it's shared among the steps is unknown.", "A random 75 early fragments were searched again, about three times as hard and from another seed. In rev-vdW-DF2 that found a state over 0.1 eV lower (3% of a mean formation energy) in 6 of them, by at most 0.8 eV. The larger ones among them had had about 50 to 65 starts on PET-MAD, where later ones have 112."], "formation_energy_eV": {"reaction": "Al(solid) + 3 CH4(g) + NH3(g) → Al(N(CH3)3)* + 3 H2(g)", "rev-vdW-DF2": 0.9, "r²SCAN+rVV10": 1.12, "optB88-vdW": 0.76, "RPBE": 2.01, "range": "1.25 eV, 104% of their mean size (0.36 eV without RPBE)", "signs": "agree"}, "in_rev-vdW-DF2": {"bonded": "Al to 4 Al", "bonds_to_the_slab_Å": {"Al1–Al(s)": [2.6, 2.6, 2.6, 2.6]}, "own_bonds_Å": {"Al1–N6": 2.08, "C2–N6": 1.48, "N6–C7": 1.48, "N6–C11": 1.48}, "bader_charge_e": "not given, as its basins were doubtful", "work_function_eV": {"clean": 4.22, "with_it": 2.65}, "largest_move_of_a_slab_atom_Å": 0.2, "wavenumbers_cm-1": "14 37 41 122 158 159 237 259 259 283 283 356 408 409 489 793 983 985 1035 1078 1079 1210 1230 1231 1389 1390 1421 1429 1429 1430 1448 1450 1459 2914 2915 2921 3004 3005 3006 3034 3036 3037", "structure_Å": "Al1 0.00 0.00 1.69; C2 -1.37 0.33 4.24; H3 -1.39 0.39 5.34; H4 -1.73 1.28 3.81; H5 -2.02 -0.48 3.90; N6 0.01 0.08 3.77; C7 0.91 1.18 4.19; H8 0.55 2.13 3.76; H9 1.92 0.99 3.80; H10 0.93 1.25 5.29; C11 0.51 -1.22 4.30; H12 1.52 -1.40 3.91; H13 0.53 -1.19 5.40; H14 -0.15 -2.02 3.95; Al(s) 1.97 0.39 0.05; Al(s) -1.97 -0.40 0.04; Al(s) 0.39 -1.97 0.04; Al(s) -0.40 1.97 0.05"}, "run_times": ["a search for a fragment's poses with the learned potential PET-MAD (98 atoms): 479 s on 16 vCPUs (AMD EPYC).", "relaxations with a learned potential, and not DFT (98 atoms): 26 s on one shared H100.", "rev-vdW-DF2 relaxation of a slab, 2 runs (84 to 98 atoms): 53 to 345 s each on 16 vCPUs (Intel Xeon).", "rev-vdW-DF2 single point on a slab, with a search for lower electronic states, 3 runs (84 to 98 atoms): 37 to 293 s each on 16 vCPUs (AMD EPYC, Intel Xeon).", "r²SCAN+rVV10 single point on a slab, with a search for lower electronic states, 2 runs (84 to 98 atoms): 130 to 278 s each on 16 vCPUs (AMD EPYC, Intel Xeon).", "optB88-vdW single point on a slab, with a search for lower electronic states, 2 runs (84 to 98 atoms): 73 to 139 s each on 16 vCPUs (Intel Xeon).", "RPBE single point on a slab, with a search for lower electronic states, 2 runs (84 to 98 atoms): 44 to 89 s each on 16 vCPUs (Intel Xeon).", "rev-vdW-DF2 force constants of an adsorbate by finite differences in the DFT code, 3 runs (98 atoms): 291 to 749 s each on 16 vCPUs (AMD EPYC, Intel Xeon)."]}